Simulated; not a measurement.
{"formula": "BeO", "space_group": "P6_3mc", "property": "the optical frequencies, with the atoms that move in each", "method": {"name": "lattice dynamics at Γ, starting from the crystal as relaxed in RPBE", "program": "our DFT code", "run_in": "RPBE", "as_run": ["Our DFT code calculated the vibrations at Γ by perturbation theory in RPBE, for the relaxed crystal."], "in_general": "The harmonic frequencies at the zone centre of the primitive cell are calculated in the ground state's own method and magnetic order, for a metal or an insulator. They leave out the longitudinal shift, anharmonicity and the rest of the zone, so they can't show that a crystal is stable. Against 15 or more crystals' measurements, r²SCAN's and HSE06's highest frequency was typically 2 or 3% off, more if soft. Our DFT code gives the force constants, or VASP the forces on displaced atoms, from which our own scripts take them. The scripts impose the crystal's symmetry and the acoustic sum rule, and find the modes."}, "notes": ["Our DFT code calculated the vibrations at Γ by perturbation theory in RPBE, for the relaxed crystal."], "values": {"lowest_optical_vibration_at_Γ_in_cm⁻¹": 326, "highest_vibration_at_Γ_without_the_longitudinal_shift_in_cm⁻¹": 844}, "structure": {"cell": {"a": 2.734, "c": 4.439}, "sites": [["Be", "2b", "1/3", "2/3", 0], ["O", "2b", "1/3", "2/3", 0.378]], "relaxed_in": "RPBE", "starting_structure": "a measured one from the Crystallography Open Database"}, "notes_on_the_results": {"notes": ["Optical vibrations at Γ in cm⁻¹, each with the element that has the largest share of its kinetic energy: 326 (×2, 68% O), 641 (64% Be), 642 (×2, 68% Be), 681 (92% O), 683 (×2, 64% Be), 844 (92% Be). In a polar crystal these are the transverse frequencies.", "Each element's frequency in cm⁻¹, if one of its atoms moved in every primitive cell, all in step, with the other atoms held, as a root mean square over sites and directions: Be 603 and O 479. That leaves out the forces between an atom and its own copies, the nearest 2.7 Å away, so an atom that moved alone could be far faster. The root mean square of all the frequencies at Γ, with the three acoustic ones as zero, is 544 cm⁻¹."]}, "run_times": {"this_calculation": ["Our DFT code, RPBE DFPT Γ-point phonons with their ground state (4 atoms, 405 k-points): 3 s on 4 vCPUs (Intel Xeon)."]}}